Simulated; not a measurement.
{"reaction": "Bi(OEt)3 → BiH(OEt)2 + MeCHO", "what": "β-Hydride elimination from OEt in triethoxobismuth, in the gas", "ligands": {"OEt": "ethoxo"}, "about": "Each species is calculated as one uncharged molecule in vacuum, in its lowest form found, whatever its form in a real solid, liquid or vapour. Molecules are chosen to fill series, and some have never been made.", "series": ["β-Hydride elimination from OEt in M(OEt)3, in the gas", "β-Hydride elimination from X in BiX3, in the gas"], "method": {"program": "The DFT code, in Gaussian basis sets, with all electrons and scalar relativity (X2C).", "structures": "Shapes, conformers and spins were searched with the learned potential OrbMol-v2. The lowest few of each spin were then relaxed in PBE0-D3(BJ), which also gave the harmonic vibrations. That used x2c-TZVPPall on C and H, and the energies' basis on other atoms.", "energies": "Single points on those structures, each with a search for lower electronic states, in x2c-TZVPPall (quadruple zeta from K on) with added diffuse functions, and with no counterpoise correction. Open shells are unrestricted, and so is a singlet where that lowers it. Each species has the spin that is lowest in ωB97M-V, which is the main method. ωB97M(2) is a double hybrid.", "CCSD(T)": "On restricted Hartree–Fock orbitals, in x2c-TZVPPall, plus MP2's change on going to x2c-QZVPPall with added diffuse functions. Hf to Hg instead have cc-pwCVTZ-PP and cc-pwCVQZ-PP, with core potentials. The valence is correlated, with any shells just under it, and the rest is frozen. It isn't extrapolated to a complete basis.", "thermal_terms": "An ideal gas at 1 bar, of rigid rotors with PBE0-D3(BJ)'s unscaled harmonic vibrations. The entropy of modes under about 100 cm⁻¹ is damped by Grimme's formula. Only one conformer counts, so entropies and free energies of floppy molecules are rough. All the methods share these terms, and the spin–orbit shift.", "charges_and_bond_orders": "Intrinsic charges and spin populations come from the DFT code's own form of intrinsic atomic orbitals, and bond orders are Wiberg–Mayer indices in similar orbitals.", "spin_orbit_coupling": "Its shift is that of self-consistent two-component PBE0, in a triple-zeta basis with spin–orbit core potentials on heavy atoms. A light degenerate radical has its first-order lowering instead, and a free F, Cl or Br atom has its hydride's shift plus that lowering (an atom's from the DFT code's built-in PBE atom)."}, "check_against_measurements": "This kind of step is unchecked, as the check had no such case. On 16 measured enthalpies of reductive elimination (of H2, CH4, SiH4 or a halogen, mostly from groups 13 and 14), ωB97M-V is off by a mean of 11 kJ/mol (3.7%), and passes the marks that were set beforehand.", "check_of_the_search": "Of 139 random reactions that were searched again, with 2.5 times the effort and other random starts, 0 of 263 species and 2 of 32 saddles came out over 4 kJ/mol lower. The largest fall in a barrier was 41 kJ/mol (13%). The reaction enthalpies moved by a mean of 0.1 kJ/mol (0.04%). That leaves out 1 whose repeat hadn't ended.", "products_less_reactants": {"enthalpy_at_298_K_kJ_per_mol": {"ωB97M-V": 103.2, "PBE0-D3(BJ)": 106.2, "r²SCAN-D4": 108.1, "ωB97M(2)": 107.9, "CCSD(T)": 106.0}, "agreement": "The 5 values agree on its sign. They span 5 kJ/mol, or 5% of ωB97M-V's.", "its_parts_kJ_per_mol": {"ωB97M-V electronic energy": 129.0, "spin–orbit shift": -5.8, "PBE0-D3(BJ) zero-point energy": -20.6, "heating to 298 K": 0.6}, "PBE0-D3(BJ)_entropy_at_298_K_J_per_mol_K": 174, "ωB97M-V_Gibbs_energy_at_1_bar_kJ_per_mol": {"298 K": 51, "500 K": 14, "700 K": -24}, "D3(BJ)_dispersion's_part_of_PBE0's_value_kJ_per_mol": 13.3}, "barrier": {"path": "One step, in the reactant's spin, in which a hydrogen moves from the ligand's β carbon to the centre, through a four-membered ring. No other mechanism was searched, and one may be faster.", "search": "It's the lowest found in 48 tries with the learned potential OrbMol-v2, refined in PBE0-D3(BJ). Only the potential's own saddle, which lies close by, was followed downhill to both sides.", "check_against_measurements": "This reaction counts as unchecked, as the check had too few cases like it. A check on 9 measured activation energies (of β-hydride elimination from alkyls of B, Al and Ga, and of the decay of SiH4, Si2H6 and GeH4) missed its marks, as only 5 gave a saddle in PBE0. With ωB97M-V added for such saddles, 9 of the same cases give one, and ωB97M-V is off by a mean of 10 kJ/mol (6.3%), and most on Si2H6, whose saddle lies under its products. Its changes between like molecules are 83% off, and too few are clear for a verdict.", "from_the_separate_reactants_to_the_saddle_without_tunnelling": {"enthalpy_at_298_K_kJ_per_mol": {"ωB97M-V": 158.3, "PBE0-D3(BJ)": 144.7, "r²SCAN-D4": 135.9, "ωB97M(2)": 160.4, "CCSD(T)": 159.7}, "agreement": "The 5 values agree on its sign. They span 25 kJ/mol, or 15% of ωB97M-V's.", "its_parts_kJ_per_mol": {"ωB97M-V electronic energy": 176.5, "spin–orbit shift": -0.7, "PBE0-D3(BJ) zero-point energy": -16.5, "heating to 298 K": -1.0}, "PBE0-D3(BJ)_entropy_at_298_K_J_per_mol_K": -12, "ωB97M-V_Gibbs_energy_at_1_bar_kJ_per_mol": {"298 K": 162, "500 K": 164, "700 K": 166}, "D3(BJ)_dispersion's_part_of_PBE0's_value_kJ_per_mol": 0.7}, "saddle_in_PBE0-D3(BJ)": {"imaginary_wavenumber_cm⁻¹": 505, "breaking": [{"bond": "C–H", "length_Å": 1.458, "order": 0.41}, {"bond": "Bi–O", "length_Å": 2.507, "order": 0.23}], "forming": [{"bond": "Bi–H", "length_Å": 1.964, "order": 0.43}], "moving_hydrogen's_intrinsic_charge_e": -0.08, "centre's_intrinsic_charge_e": 1.38, "atoms_Å": "Bi 0.000 0.000 0.000; C 0.628 1.669 -3.017; C -0.560 2.075 -2.173; O -0.354 1.851 -0.792; H 1.539 2.157 -2.664; H 0.470 1.947 -4.062; H 0.767 0.585 -2.989; H -1.451 1.546 -2.523; H -0.744 3.150 -2.274; C -1.360 2.368 2.479; C 0.122 2.195 2.222; O 0.444 0.887 1.812; H -1.926 2.236 1.554; H -1.710 1.641 3.213; H -1.570 3.371 2.859; H 0.453 2.926 1.476; H 0.685 2.388 3.143; C -3.199 -1.995 -0.658; C -2.417 -0.767 -1.045; O -1.441 -0.867 -1.859; H -3.803 -2.287 -1.522; H -3.866 -1.805 0.184; H -2.529 -2.822 -0.425; H -1.898 -0.424 0.273; H -3.024 0.158 -1.073"}}, "rates": {"method": "Transition-state theory for this one path, with no tunnelling or recrossing. It's capped where the step or its reverse would outrun the collisions of hard spheres 5 Å across. It's the forward rate alone, in the high-pressure limit, so a small molecule at a reactor's pressure can be far slower, and a surface far faster. The rates aren't checked against measurements, and an error of 10 kJ/mol changes one 8-fold at 300 °C. The methods share their entropies, whose error can be tenfold too, and isn't in the spread.", "200 °C": {"log10_of_the_rate_per_s": {"ωB97M-V": -5.1, "PBE0-D3(BJ)": -3.6, "r²SCAN-D4": -2.6, "ωB97M(2)": -5.3, "CCSD(T)": -5.2}, "spread_across_methods_in_powers_of_ten": 2.7, "in_ωB97M-V": {"set_by": "the saddle", "ΔH_kJ_per_mol": 158, "log10_of_the_prefactor_of_exp(−ΔH/RT)_per_s": 12.4}}, "300 °C": {"log10_of_the_rate_per_s": {"ωB97M-V": -1.9, "PBE0-D3(BJ)": -0.7, "r²SCAN-D4": 0.1, "ωB97M(2)": -2.1, "CCSD(T)": -2.0}, "spread_across_methods_in_powers_of_ten": 2.2, "in_ωB97M-V": {"set_by": "the saddle", "ΔH_kJ_per_mol": 158, "log10_of_the_prefactor_of_exp(−ΔH/RT)_per_s": 12.5}}, "400 °C": {"log10_of_the_rate_per_s": {"ωB97M-V": 0.3, "PBE0-D3(BJ)": 1.4, "r²SCAN-D4": 2.0, "ωB97M(2)": 0.1, "CCSD(T)": 0.2}, "spread_across_methods_in_powers_of_ten": 1.9, "in_ωB97M-V": {"set_by": "the saddle", "ΔH_kJ_per_mol": 158, "log10_of_the_prefactor_of_exp(−ΔH/RT)_per_s": 12.6}}}, "species": [{"species": "Bi(OEt)3", "name": "triethoxobismuth", "formula": "C6H15BiO3", "spin": "singlet", "starts_relaxed": {"by the learned potential": 64, "by DFT, until clearly higher": 3}, "in_PBE0-D3(BJ)": {"bonds_to_the_centre": [{"ligand": "OEt", "count": 2, "distances_Å": {"Bi–O": 2.055}, "bond_order": 0.74, "relaxed_force_constant_N_per_m": 265, "ligand's_intrinsic_charge_e": -0.49}, {"ligand": "OEt", "count": 1, "distances_Å": {"Bi–O": 2.044}, "bond_order": 0.77, "relaxed_force_constant_N_per_m": 271, "ligand's_intrinsic_charge_e": -0.48}], "angles_degrees": {"O–Bi–O": [94, 96, 100]}, "centre's_charge_e": {"intrinsic": 1.47, "Bader": 1.81}, "dipole_moment_D": 1.07, "highest_filled_level_eV": -7.34, "orbital_gap_eV": 6.52, "zero_point_energy_kJ_per_mol": 550.2, "entropy_at_298_K_J_per_mol_K": 525, "strongest_harmonic_infrared_bands_[cm⁻¹,km/mol]": [[1088, 216], [1121, 111], [1137, 172], [1409, 98], [2995, 109]], "atoms_Å": "Bi 0.000 0.000 0.000; C -1.670 3.703 -1.586; C -1.703 2.378 -0.861; O -0.399 1.835 -0.834; H -1.000 4.400 -1.080; H -2.669 4.145 -1.620; H -1.315 3.569 -2.609; H -2.394 1.690 -1.364; H -2.082 2.523 0.159; C -1.569 2.221 3.231; C -0.345 1.808 2.445; O -0.532 0.510 1.922; H -2.448 2.258 2.585; H -1.766 1.507 4.033; H -1.426 3.210 3.674; H -0.153 2.538 1.648; H 0.535 1.810 3.101; C -3.096 -1.811 1.450; C -2.946 -0.747 0.387; O -1.774 -0.942 -0.380; H -3.077 -2.806 1.001; H -4.043 -1.690 1.982; H -2.285 -1.737 2.176; H -2.954 0.241 0.859; H -3.790 -0.781 -0.311"}}, {"species": "BiH(OEt)2", "name": "diethoxohydridobismuth", "formula": "C4H11BiO2", "spin": "singlet", "starts_relaxed": {"by the learned potential": 32, "by DFT, until clearly higher": 3}, "in_PBE0-D3(BJ)": {"bonds_to_the_centre": [{"ligand": "H", "count": 1, "distances_Å": {"Bi–H": 1.802}, "bond_order": 0.94, "relaxed_force_constant_N_per_m": 187, "ligand's_intrinsic_charge_e": -0.13}, {"ligand": "OEt", "count": 2, "distances_Å": {"Bi–O": 2.058}, "bond_order": 0.75, "relaxed_force_constant_N_per_m": 269, "ligand's_intrinsic_charge_e": -0.48}], "angles_degrees": {"H–Bi–O": [89, 94], "O–Bi–O": [98]}, "centre's_charge_e": {"intrinsic": 1.1, "Bader": 1.5}, "dipole_moment_D": 1.63, "highest_filled_level_eV": -7.4, "orbital_gap_eV": 6.39, "zero_point_energy_kJ_per_mol": 383.8, "entropy_at_298_K_J_per_mol_K": 437, "strongest_harmonic_infrared_bands_[cm⁻¹,km/mol]": [[1092, 170], [1128, 206], [1409, 66], [1786, 260], [2954, 74]], "atoms_Å": "Bi 0.000 0.000 0.000; H 0.283 -1.460 1.018; C -1.533 1.844 3.606; C -0.754 0.840 2.789; O -1.118 0.971 1.430; H -1.285 1.749 4.666; H -1.298 2.860 3.286; H -2.606 1.687 3.485; H 0.322 1.008 2.921; H -0.966 -0.180 3.139; C 1.809 3.067 1.102; C 2.239 1.987 0.132; O 1.859 0.699 0.564; H 0.721 3.106 1.185; H 2.219 2.869 2.094; H 2.165 4.046 0.771; H 1.841 2.213 -0.871; H 3.330 1.983 0.035"}}, {"species": "MeCHO", "name": "acetaldehyde", "formula": "C2H4O", "smiles": "CC=O", "spin": "singlet"}], "run_times": ["search over shapes, conformers and spins, with the learned potential OrbMol-v2, 3 runs (7 to 25 atoms): 18 to 489 s each on 4 vCPUs (AMD EPYC).", "PBE0-D3(BJ) relaxations and vibrations, in the DFT code (25 atoms): 447 s on 16 vCPUs (AMD EPYC).", "single points in four functionals, with PBE0's charges and bond orders, in the DFT code, 2 runs (25 atoms): 149 to 151 s each on 16 vCPUs (AMD EPYC).", "PBE0-D3(BJ) relaxations and vibrations, in the DFT code (18 atoms): 378 s on 8 vCPUs (AMD EPYC).", "single points in four functionals, with PBE0's charges and bond orders, in the DFT code (18 atoms): 150 s on 8 vCPUs (AMD EPYC).", "PBE0-D3(BJ) relaxations and vibrations, in the DFT code (7 atoms): 23 s on 4 vCPUs (AMD EPYC).", "single points in four functionals, with PBE0's charges and bond orders, in the DFT code (7 atoms): 18 s on 4 vCPUs (AMD EPYC).", "PBE0 single points without and with spin–orbit coupling, in the DFT code, 3 runs (18 to 25 atoms): 16 to 26 s each on 8 vCPUs (AMD EPYC).", "CCSD(T) in a triple-zeta basis, and MP2 in a quadruple-zeta one, in the DFT code (25 atoms): 35 s on one H100.", "CCSD(T) in a triple-zeta basis, and MP2 in a quadruple-zeta one, in the DFT code (18 atoms): 196 s on 32 vCPUs (Intel Xeon).", "PBE0 single points without and with spin–orbit coupling, in the DFT code (7 atoms): 4 s on 4 vCPUs (AMD EPYC).", "CCSD(T) in a triple-zeta basis, and MP2 in a quadruple-zeta one, in the DFT code (7 atoms): 10 s on 4 vCPUs (AMD EPYC).", "search for the saddle point, with the learned potential OrbMol-v2 (25 atoms): 780 s on 4 vCPUs (AMD EPYC).", "PBE0-D3(BJ) saddle search and vibrations, in the DFT code (25 atoms): 201 s on 16 vCPUs (AMD EPYC).", "CCSD(T) in a triple-zeta basis, and MP2 in a quadruple-zeta one, in the DFT code (25 atoms): 35 s on one H200."]}